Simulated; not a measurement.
{"formula": "ScZrAs", "space_group": "P4/nmm", "property": "optical response and colour of a metal", "method": {"name": "r²SCAN", "program": "dft", "known_error": "In our tests on 21 metals, its reflectance near 633 nm missed the measured one by 4 percentage points in the median, but by 19 to 28 in copper, TiN and AuAl₂, and in an earlier test by 38 in VN."}, "notes": ["The spectrum is that of independent particles, without local fields or spin–orbit coupling. The free electrons' damping isn't calculated, but taken as 0.1 eV. The transitions between bands are smeared by 0.1 eV, and their lifetimes, which would smooth peaks and dips, are left out.", "A reflectance is a flat surface's at normal incidence, and the colour is that of its mirror reflection in daylight. They and ε are means over polarisations. The film is free-standing and has that mean ε, and the sunlight is AM1.5G. The sphere is far smaller than the wavelength, and a value for a range is a mean over photon energy. The dip is the lowest clear local minimum from 390 to 750 nm, and its place is only rough.", "The lowest plasmon is taken as the first energy at which ε₁ rises through zero with an ε₂ under 2, or under 5 if that zero is sharp. The strongest peak of energy loss can lie far higher. Over 8 eV ε₁ often grazes zero, so the plasmon can be many eV wide, and another zero could have counted. Its energy hasn't been tested against measurement."], "structure": {"origin_choice": 2, "cell": {"a": 4.009, "c": 7.548}, "sites": [["Sc", "2c", 0.25, 0.25, 0.3574], ["Zr", "2a", 0.75, 0.25, 0], ["As", "2c", 0.25, 0.25, 0.7235]], "relaxed_in": "r²SCAN", "starting_structure": "a calculated one from the Alexandria database"}, "values": {"unscreened_plasma_energy_of_free_electrons_eV": 3.58, "least_unscreened_plasma_energy_over_polarisations_eV": 2.13, "polarisation_of_plasmon_and_onset": "across c", "lowest_plasmon_eV": 17.37, "interband_onset_eV": null, "reflectance_percent": {"450 nm": 44, "550 nm": 38, "633 nm": 42, "650 nm": 44}, "permittivity_at_633_nm": {"ε1": 2.1, "ε2": 12}, "dip_in_reflectance": {"wavelength_nm": 570, "reflectance_percent": 37}, "interband_ε2": {"0.5 eV": 48, "0.75 eV": 28, "1 eV": 20, "1.25 eV": 19, "1.5 eV": 22, "2 eV": 11, "3 eV": 12, "5 eV": 8.5}, "colour_CIELAB": {"L*": 69, "a*": 3, "b*": -4, "C*": 5}, "sunlight_absorbed_by_an_opaque_piece_percent": 50, "daylight_through_a_10_nm_film_percent": 37, "width_of_hyperbolic_range_eV": 0.0, "absorption_of_a_small_sphere_in_water_um2_per_um3": {"400 to 700 nm": 15, "700 to 1350 nm": 6.5}, "mean_interband_ε2_from_800_to_2500_nm": 25}, "ground_state": {"method": "r²SCAN", "program": "dft", "energy_above_hull_meV_per_atom": 63, "magnetic_order": "none"}, "notes_on_the_results": {"notes": ["The free electrons' plasma energy is 3.58 eV (4.1 across c and 2.1 along c). The plasmon is given for light polarised across c, where the crystal conducts best. That polarisation's ε₁ first rises through zero at 1.29 eV, but with an ε₂ of 20 that is too damped to count as a plasmon. The lowest zero that is sharp, or has little loss, is the plasmon at 17.37 eV.", "Up to 8 eV, the mean ε₂ of the transitions between bands has a local peak of 14 at 2.7 eV. For light polarised across c, the ε₂ of the transitions between bands is already over 1 at 0.3 eV, the lowest energy that is looked at, so no onset is given. A clear window, in which it stays under 1 just above the plasmon, is looked for only where the plasmon lies under 5 eV.", "At 633 nm, depending on the polarisation, it reflects 41% across c and 45% along c, a contrast of 4 points.", "Between 0.5 and 5 eV, a small sphere of it in water absorbs with its most prominent peak at 1.95 eV, where its cross-section for each volume is 16 μm² per μm³ and ε is 0.41 + 9.8i for the polarisation that absorbs most. By 5 eV that cross-section has risen further, to 50. The sphere's plasmon needs ε₁ near −3.5 and a small ε₂.", "From 0.44 eV to 1.28 eV, ε₁ is negative for one polarisation and positive for another, and that is the widest of several such stretches. But to count as hyperbolic it has to be larger in size than ε₂ in both, and no such range is 0.05 eV wide. Within that stretch it comes nearest at 0.96 eV, where ε is −15 + 27i across c and 9.5 + 16i along c."]}, "run_times": {"this_property": ["r²SCAN single point with independent-particle optics (6 atoms, 486 k-points, 96 bands, k·p interpolation between the k-points): 44 s on 4 vCPUs (AMD EPYC)."]}}